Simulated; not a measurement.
{"material": "amorphous Ge₃₉Sb₂₈Se₂₀Te₁₃", "family": "infrared chalcogenide glasses", "design": {"base": "Ge", "second": "Sb", "second_percent": 28, "third": "Se", "third_percent": 20, "fourth": "Te", "fourth_percent": 13}, "nominal_atomic_percent": {"Ge": 39.0, "Sb": 28.0, "Se": 20.0, "Te": 13.0}, "method": "One cell of this glass, which learned potentials quenched from the melt and DFT then relaxed. One cell's values scatter about the glass's. The melts were cooled under a load, which was chosen to bring six trial glasses near their measured densities. So fast a quench leaves more disorder than a real glass has, and the composition may really crystallise or unmix. VASP then calculated the cells in r²SCAN+rVV10 at one k-point, without spin. A cell counts as relaxed if no force is over 0.15 eV/Å. A learned potential proposes how the ions follow a strain or a field, and directions in which it slides are pinned. That can leave one cell's modulus a fifth too high. The moduli are Voigt's averages, an upper bound. Neighbours are counted within 0.4 Å of the sum of their covalent radii but not across four-membered rings, and their means are over the atoms. The mean bond length averages each kind of bond's median. The formation energy is from the elements' crystals and molecules, whose runs had their own cutoff and k-meshes, with no correction. The electrons' responses are plain r²SCAN's. The spectrum is of independent electrons on a finer mesh, with the empty bands raised by HSE06's shift. Tauc's line is fitted where α is 100,000 to 400,000 per cm. The index is at 1550 nm, from that spectrum alone. The index leaves out the defects' absorption, below the Tauc gap or under 0.25 eV in r²SCAN. A nearly gapless cell's index can be a fifth from the others'.", "check_against_measurements": {"summary": "Against measurements on chalcogenide films and glasses, this method's mean error, and its root-mean-square error in a change, were: density 3% low and 4% (32 cases, and 1 with no value); Young's modulus 14% low and 20% (32 cases); index 7% high and 11% (18 cases); dielectric constant κ 4% high and 24% (8 cases, and 2 with no value); Tauc gap 22% low and 29% (27 cases). Over amorphous materials of all sorts, they were 1% high and 2% for 50 bond lengths, and 1% high and 13% for 53 coordination numbers. Between like materials the Tauc gap did no better than predicting no change. There were too few cases to judge dielectric constant κ. No formation energy or thermal conductivity was compared.", "properties": {"density": {"bar": "met", "least_change_taken_as_resolved": "10%"}, "Young's modulus": {"bar": "missed, with an error in a change of 20%, against a bar of 13% and 44% for predicting no change", "least_change_taken_as_resolved": "22%"}, "refractive index": {"bar": "missed, with an error in a change of 11%, against a bar of 3.5% and 22% for predicting no change", "least_change_taken_as_resolved": "13%"}, "mean bond length": {"bar": "missed, with an error in a change of 2.7% among films, against a bar of 2% and 22% for predicting no change", "least_change_taken_as_resolved": "4%"}, "mean coordination number": {"bar": "missed, with an error in a change of 13% (15% among films), against a bar of 10% and 69% for predicting no change", "least_change_taken_as_resolved": "17%"}}, "failed": {"Tauc gap, between like materials": "an error in a change of 29%, against a bar of 9% and 24% for predicting no change"}}, "atoms_in_the_cell": {"Ge": 39, "Sb": 28, "Se": 20, "Te": 13}, "density_g_per_cm3": 5.407, "youngs_modulus_gpa": 35.791, "mean_coordination": 3.1, "mean_bond_length_angstrom": 2.637, "formation_energy_ev_per_atom": 0.026, "refractive_index": 5.001, "tauc_gap_ev": 0.435, "bulk_modulus_gpa": 24.905, "shear_modulus_gpa": 14.197, "hse06_gap_between_levels_at_gamma_ev": 0.736, "failures": ["It gave no response to a field. The electrons didn't reach self-consistency."], "structure_from_the_learned_potential": {"cubic_cell_side_angstrom": 14.228, "positions_angstrom": {"Ge": [[13.199, 0.492, 11.506], [4.708, 13.476, 9.879], [1.362, 3.156, 7.397], [1.573, 11.19, 1.384], [0.264, 10.875, 13.374], [4.294, 5.19, 11.302], [12.517, 12.397, 11.032], [2.609, 2.338, 9.371], [11.538, 14.155, 0.431], [7.454, 9.746, 4.92], [2.266, 1.067, 2.573], [6.679, 7.108, 0.397], [6.325, 6.014, 12.378], [9.736, 6.621, 6.188], [2.127, 4.547, 3.538], [13.608, 7.794, 5.646], [13.76, 4.744, 7.712], [5.05, 8.353, 1.769], [1.659, 2.818, 11.695], [5.356, 12.445, 3.182], [6.491, 0.392, 3.269], [7.91, 12.921, 12.411], [9.908, 4.633, 11.756], [9.11, 13.455, 0.412], [7.285, 7.519, 10.65], [7.443, 7.482, 5.949], [5.458, 10.5, 6.205], [11.165, 8.326, 5.232], [10.561, 2.916, 6.869], [0.484, 8.331, 3.515], [10.592, 4.579, 5.093], [11.649, 0.983, 5.928], [5.917, 10.137, 8.619], [6.348, 2.125, 11.027], [12.502, 3.826, 13.79], [7.366, 9.519, 12.194], [10.117, 5.8, 8.462], [6.623, 6.077, 4.089], [0.139, 3.108, 3.783]], "Sb": [[12.837, 9.636, 2.086], [11.737, 3.728, 9.112], [13.954, 11.044, 5.879], [1.994, 10.736, 7.748], [3.275, 4.387, 5.984], [3.374, 8.783, 6.111], [5.661, 11.446, 12.918], [8.368, 11.15, 8.771], [11.552, 11.807, 3.632], [13.156, 5.117, 5.17], [4.947, 3.642, 9.193], [6.785, 10.326, 2.346], [4.256, 1.786, 4.485], [7.935, 2.594, 7.254], [5.869, 7.481, 8.278], [8.515, 0.614, 10.515], [0.133, 1.276, 5.775], [13.048, 12.534, 8.219], [9.885, 10.607, 5.724], [4.086, 10.962, 10.433], [6.995, 13.659, 8.418], [1.766, 6.9, 13.267], [1.378, 13.06, 4.639], [10.344, 0.624, 3.601], [0.957, 6.99, 7.673], [0.447, 9.128, 9.598], [10.04, 3.406, 2.759], [12.664, 2.477, 1.88]], "Se": [[2.861, 0.097, 8.605], [8.505, 8.561, 14.058], [4.611, 12.618, 5.474], [7.516, 0.906, 1.149], [4.727, 0.546, 11.906], [8.184, 0.049, 4.981], [13.635, 1.386, 9.401], [2.397, 9.776, 3.795], [0.699, 11.795, 11.173], [7.81, 5.749, 2.009], [10.823, 13.529, 7.414], [10.855, 5.534, 13.847], [9.151, 11.026, 11.375], [1.066, 6.335, 2.215], [2.793, 6.97, 10.765], [4.397, 6.787, 3.485], [9.395, 11.614, 1.951], [3.4, 3.817, 13.022], [8.002, 4.662, 8.846], [13.931, 8.489, 13.058]], "Te": [[14.018, 13.247, 2.303], [9.924, 7.307, 10.621], [11.891, 11.521, 13.496], [14.047, 4.75, 11.827], [3.436, 9.169, 14.127], [11.12, 1.823, 12.621], [0.895, 0.939, 13.289], [11.006, 7.631, 2.713], [3.978, 3.263, 2.077], [7.43, 3.722, 12.943], [3.602, 13.168, 1.304], [12.103, 9.815, 8.64], [7.153, 3.57, 4.652]]}}, "structure_relaxed_by_dft": {"cubic_cell_side_angstrom": 14.279, "positions_angstrom": {"Ge": [[12.911, 0.285, 12.328], [4.753, 13.494, 9.863], [1.197, 3.194, 7.491], [1.768, 11.513, 0.908], [0.012, 10.307, 13.56], [4.373, 5.083, 11.43], [12.901, 12.133, 10.805], [2.574, 2.333, 9.444], [11.92, 13.268, 0.134], [7.533, 9.929, 4.843], [2.454, 0.382, 3.307], [6.64, 7.127, 0.363], [6.411, 6.05, 12.381], [9.668, 6.726, 6.215], [1.823, 4.534, 3.63], [13.655, 8.432, 5.788], [13.692, 4.873, 7.759], [4.973, 8.438, 1.693], [1.702, 2.636, 11.836], [5.743, 12.75, 3.166], [6.805, 0.705, 3.086], [7.933, 12.92, 12.334], [9.934, 4.612, 11.886], [9.396, 13.356, 0.084], [7.178, 7.557, 10.496], [7.398, 7.622, 5.764], [5.499, 10.7, 6.091], [11.156, 8.441, 5.277], [10.574, 2.989, 6.946], [0.242, 8.481, 3.434], [10.58, 4.636, 5.139], [11.765, 1.045, 6.097], [5.942, 10.122, 8.478], [6.349, 2.078, 11.091], [12.524, 4.039, 13.965], [7.35, 9.452, 12.182], [9.98, 5.974, 8.53], [6.544, 6.196, 3.942], [14.114, 3.169, 4.037]], "Sb": [[12.619, 9.281, 1.746], [11.614, 3.966, 9.189], [13.821, 11.058, 6.498], [2.174, 10.842, 7.692], [3.003, 4.696, 6.075], [3.501, 8.855, 5.935], [5.701, 11.457, 12.896], [8.399, 11.097, 8.634], [11.539, 11.739, 3.031], [13.117, 5.33, 5.195], [4.946, 3.572, 9.289], [6.711, 10.416, 2.297], [4.365, 2.32, 4.908], [7.966, 2.629, 7.374], [5.465, 7.541, 7.753], [8.554, 0.63, 10.551], [0.194, 1.186, 5.912], [13.764, 13.735, 8.608], [10.033, 10.887, 5.473], [4.228, 10.933, 10.4], [7.11, 13.682, 8.419], [1.715, 6.663, 13.198], [1.467, 12.265, 4.595], [10.531, 0.591, 3.747], [0.841, 7.13, 7.649], [0.869, 9.169, 9.762], [10.175, 3.362, 2.778], [12.78, 2.46, 1.859]], "Se": [[2.86, 0.097, 8.615], [8.519, 8.546, 14.088], [4.897, 12.899, 5.445], [8.099, 0.902, 1.02], [4.708, 0.483, 11.914], [8.341, 0.17, 5.036], [13.502, 1.474, 10.133], [2.112, 10.141, 3.052], [0.886, 11.666, 11.624], [7.727, 5.652, 1.932], [11.273, 13.657, 7.752], [10.939, 5.799, 13.828], [9.097, 11.006, 11.223], [1.004, 6.464, 2.295], [2.748, 6.672, 10.722], [4.312, 6.779, 3.348], [9.31, 11.501, 1.673], [3.479, 3.662, 13.139], [7.891, 4.786, 8.873], [13.898, 8.044, 12.637]], "Te": [[0.053, 13.534, 2.44], [9.849, 7.442, 10.695], [11.723, 10.949, 13.159], [14.152, 4.597, 11.896], [3.378, 9.172, 13.998], [11.003, 2.094, 13.053], [0.869, 0.982, 13.644], [10.756, 7.552, 2.85], [3.701, 3.159, 2.297], [7.334, 3.659, 13.048], [3.924, 13.472, 1.405], [12.497, 9.884, 9.175], [6.947, 3.645, 4.79]]}}, "run_times": ["melt and quench on a learned NEP in LAMMPS, and an anneal on PET-MAD-S 1.6, 6 runs (100 atoms): 1,169 to 2,449 s each on 4 vCPUs (AMD EPYC).", "r²SCAN+rVV10 relaxation in VASP, 6 runs (100 atoms): 470 to 2,065 s each on 16 vCPUs (AMD EPYC, Intel Xeon).", "r²SCAN response to a field in VASP, 2 runs (100 atoms): 2,005 to 2,971 s each on 16 vCPUs (AMD EPYC).", "r²SCAN+rVV10 force constants in VASP, 2 runs (100 atoms): 447 to 687 s each on 16 vCPUs (AMD EPYC, Intel Xeon).", "r²SCAN+rVV10 elastic constants in VASP, 6 runs (100 atoms): 681 to 1,031 s each on 16 vCPUs (AMD EPYC, Intel Xeon).", "HSE06 levels in VASP, 4 runs (100 atoms): 158 to 217 s each on 16 vCPUs (AMD EPYC).", "r²SCAN optical spectrum in VASP, 4 runs (100 atoms): 337 to 696 s each on 16 vCPUs (Intel Xeon).", "r²SCAN response to a field in VASP, with no result, 2 runs: 78 to 5,559 s each on 16 vCPUs (AMD EPYC)."]}